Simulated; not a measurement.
{"formula": "Rb2Ag2PuSe4", "space_group": "C2/m", "property": "altermagnetism and spin splitting", "method": {"name": "r²SCAN+rVV10", "program": "dft", "known_error": "Its classing of a given order agreed with a second analysis for all 137 antiferromagnets in our tests, so it is as sure as the calculated order and structure."}, "notes": ["These values belong to the calculated collinear order, which may well not be the real one, and another order would have others.", "The values leave out spin–orbit coupling.", "The remaining notes are on the crystal's structure and ground state.", "A partly filled 5f shell has several states in r²SCAN, and a calculation can end in one that is up to 0.1 eV per atom above the lowest, with another gap and another ranking of the magnetic orders.", "The moments on plutonium are the spins alone, without the orbital moment, which opposes the spin and is usually as large or larger. The real moments on plutonium, and their order, may be quite different, or they may vanish. With five 5f electrons plutonium's real moment is about 1 μB at most, and with six it is zero, so a larger spin here doesn't mean a larger real moment.", "r²SCAN puts the filled 5f levels of plutonium too high and the empty ones too low, so the real gap may be much wider than r²SCAN's.", "r²SCAN+rVV10 can choose the wrong magnetic order, or give one to a crystal that really has none."], "caution": "The crystal's structure or ground state is in some doubt; see the notes after the results.", "values": {"is_altermagnet": false, "largest_spin_moment_within_a_sphere_μB": 4.33}, "structure": {"cell": {"a": 15.429, "b": 4.254, "c": 8.068, "beta": 109.7}, "sites": [["Rb", "4i", 0.1341, 0, 0.5703], ["Ag", "4i", 0.3182, 0, 0.0178], ["Pu", "2a", 0, 0, 0], ["Se", "4i", 0.1922, 0, 0.1922], ["Se", "4i", 0.4891, 0, 0.2332]], "relaxed_in": "r²SCAN+rVV10", "starting_structure": "a calculated one from the Alexandria database"}, "ground_state": {"method": "r²SCAN+rVV10", "program": "dft", "energy_above_hull_meV_per_atom": 0, "magnetic_order": "antiferromagnetic"}, "notes_on_the_results": {"notes": ["In the calculated order, spins are parallel out to 8.00 Å, and opposed in all of the Pu–Pu pairs at 8.07 Å and in none at 8.51 Å. The real crystal's pattern can be another.", "It isn't an altermagnet, since a translation takes one spin's atoms to the other's, which makes the two spins' bands the same at every k-point. None of the orders that were searched is one.", "The remaining notes are on the crystal's structure and ground state.", "The ground state's band edges weren't searched for again with spin–orbit coupling, so its gap with that may be too wide."]}}